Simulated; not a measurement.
{"formula": "YPtSb", "space_group": "F-43m", "property": "Mössbauer parameters", "of": {"nucleus": "121Sb"}, "method": {"name": "r²SCAN", "program": "dft", "known_error": "In our tests its isomer shifts missed 16 measured ones by 0.5 mm/s on average, and its quadrupole couplings missed 83 measured ones of various elements, three of them Sb's, by 10% in the median."}, "notes": ["The parameters are for atoms at rest.", "The isomer shift is against InSb, from the density at the nucleus by a straight line that is fitted to measured shifts. In our tests that line put InSb itself at +0.47 mm/s, and not at zero. How well it ranks similar crystals hasn't been tested.", "The values leave out spin–orbit coupling.", "The remaining notes are on the crystal's structure and ground state.", "The ground state's two gaps alone don't show whether spin–orbit coupling has inverted the bands.", "With spin–orbit coupling a gap in r²SCAN is usually too narrow, unless the bands are inverted, so it needn't be nearer the real one than the gap without."], "caution": "The crystal's structure or ground state is in some doubt; see the notes after the results.", "structure": {"cell": {"a": 6.585}, "sites": [["Y", "4a", 0, 0, 0], ["Pt", "4c", 0.25, 0.25, 0.25], ["Sb", "4b", 0.5, 0.5, 0.5]], "relaxed_in": "r²SCAN", "starting_structure": "a measured one from the Crystallography Open Database"}, "values": {"sites": {"Sb": {"isomer_shift_mm_per_s": 1.49, "quadrupole_coupling_mm_per_s": 0}}}, "ground_state": {"method": "r²SCAN", "program": "dft", "energy_above_hull_meV_per_atom": 0, "magnetic_order": "none"}, "notes_on_the_results": {"notes": ["By Löwdin's projections, Sb's valence shell holds 1.56 s and 3.71 p electrons. These counts move charge from anions to cations, so they compare only between sites with like neighbours, and to about 0.03 electron. In a few test crystals an s electron was worth about −19 mm/s of shift, and a p electron +1.", "The remaining notes are on the crystal's structure and ground state.", "Without spin–orbit coupling, a narrow gap in r²SCAN of a compound of Sb, Te, Hg or Tl can be too wide as well as too narrow."]}, "run_times": {"this_property": ["r²SCAN single point with electric field gradients (3 atoms, 8×8×8 k-mesh): 2 s on 4 vCPUs (AMD EPYC).", "r²SCAN single point (3 atoms, 8×8×8 k-mesh): 6 s on 4 vCPUs (Intel Xeon).", "Together these used 32 vCPU-seconds."]}}